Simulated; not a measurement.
{"formula": "C12H12N4O2S", "space_group": "P-1", "property": "electric field gradients and quadrupole couplings", "method": {"name": "r²SCAN+rVV10", "program": "dft", "known_error": "In our tests on 74 crystals, 83 quadrupole couplings of various elements lay typically 10% from the measured ones, and within 25% four times in five, though small ones can be far off."}, "notes": ["The gradients are for atoms at rest. Vzz is the tensor's principal value of largest size. A coupling is the size of eQVzz/h, for the isotope's tabulated quadrupole moment Q (Stone, IAEA, INDC(NDS)-0833, 2021). A site's number counts its element's sites in the structure's order.", "Our tests had no ²H, and no ¹⁴N in a molecule. Where water or a CH₃, NH₃ or NH₄ group turns, a measured coupling is an average, and can be far smaller.", "The remaining notes are on the crystal's structure and ground state.", "In a crystal of molecules, the gap in r²SCAN+rVV10 was typically 35 to 45% narrower than by G₀W₀ in our tests."], "caution": "Some of these results are doubtful; see the notes after them.", "values": {"sites": {"C1": {"Vzz_1e21_V_per_m2": 2.66, "asymmetry": 0.19}, "C2": {"Vzz_1e21_V_per_m2": 2.71, "asymmetry": 0.18}, "C3": {"Vzz_1e21_V_per_m2": 2.96, "asymmetry": 0.11}, "C4": {"Vzz_1e21_V_per_m2": 3.3, "asymmetry": 0.11}, "C5": {"Vzz_1e21_V_per_m2": 3.25, "asymmetry": 0.14}, "C6": {"Vzz_1e21_V_per_m2": 2.75, "asymmetry": 0.3}, "C7": {"Vzz_1e21_V_per_m2": 3.27, "asymmetry": 0.11}, "C8": {"Vzz_1e21_V_per_m2": 3.0, "asymmetry": 0.09}, "C9": {"Vzz_1e21_V_per_m2": 3.4, "asymmetry": 0.51}, "C10": {"Vzz_1e21_V_per_m2": 2.48, "asymmetry": 0.5}, "C11": {"Vzz_1e21_V_per_m2": 3.31, "asymmetry": 0.11}, "C12": {"Vzz_1e21_V_per_m2": 2.66, "asymmetry": 0.11}, "H1": {"Vzz_1e21_V_per_m2": 2.77, "asymmetry": 0.07, "isotope": "2H", "quadrupole_coupling_size_MHz": 0.192, "highest_NQR_line_MHz": 0.147}, "H2": {"Vzz_1e21_V_per_m2": 2.89, "asymmetry": 0.06, "isotope": "2H", "quadrupole_coupling_size_MHz": 0.2, "highest_NQR_line_MHz": 0.153}, "H3": {"Vzz_1e21_V_per_m2": 2.9, "asymmetry": 0.06, "isotope": "2H", "quadrupole_coupling_size_MHz": 0.2, "highest_NQR_line_MHz": 0.153}, "H4": {"Vzz_1e21_V_per_m2": 2.73, "asymmetry": 0.07, "isotope": "2H", "quadrupole_coupling_size_MHz": 0.188, "highest_NQR_line_MHz": 0.145}, "H5": {"Vzz_1e21_V_per_m2": 2.89, "asymmetry": 0.04, "isotope": "2H", "quadrupole_coupling_size_MHz": 0.199, "highest_NQR_line_MHz": 0.151}, "H6": {"Vzz_1e21_V_per_m2": 3.37, "asymmetry": 0.15, "isotope": "2H", "quadrupole_coupling_size_MHz": 0.233, "highest_NQR_line_MHz": 0.184}, "H7": {"Vzz_1e21_V_per_m2": 2.74, "asymmetry": 0.07, "isotope": "2H", "quadrupole_coupling_size_MHz": 0.19, "highest_NQR_line_MHz": 0.145}, "H8": {"Vzz_1e21_V_per_m2": 2.85, "asymmetry": 0.07, "isotope": "2H", "quadrupole_coupling_size_MHz": 0.197, "highest_NQR_line_MHz": 0.151}, "H9": {"Vzz_1e21_V_per_m2": 2.76, "asymmetry": 0.03, "isotope": "2H", "quadrupole_coupling_size_MHz": 0.191, "highest_NQR_line_MHz": 0.145}, "H10": {"Vzz_1e21_V_per_m2": 2.87, "asymmetry": 0.04, "isotope": "2H", "quadrupole_coupling_size_MHz": 0.199, "highest_NQR_line_MHz": 0.151}, "H11": {"Vzz_1e21_V_per_m2": 2.82, "asymmetry": 0.04, "isotope": "2H", "quadrupole_coupling_size_MHz": 0.195, "highest_NQR_line_MHz": 0.148}, "H12": {"Vzz_1e21_V_per_m2": 2.78, "asymmetry": 0.05, "isotope": "2H", "quadrupole_coupling_size_MHz": 0.192, "highest_NQR_line_MHz": 0.147}, "O1": {"Vzz_1e21_V_per_m2": -20.4, "asymmetry": 0.92, "isotope": "17O", "quadrupole_coupling_size_MHz": 12.6, "highest_NQR_line_MHz": 3.38}, "O2": {"Vzz_1e21_V_per_m2": 20.7, "asymmetry": 0.97, "isotope": "17O", "quadrupole_coupling_size_MHz": 12.8, "highest_NQR_line_MHz": 3.4}, "N1": {"Vzz_1e21_V_per_m2": -6.41, "asymmetry": 0.6, "Vzz_axis": "at 88° to the line to its nearest atom, an H", "isotope": "14N", "quadrupole_coupling_size_MHz": 3.17, "highest_NQR_line_MHz": 2.85}, "N2": {"Vzz_1e21_V_per_m2": -7.92, "asymmetry": 0.26, "Vzz_axis": "at 55° to its shortest bond (to C)", "isotope": "14N", "quadrupole_coupling_size_MHz": 3.91, "highest_NQR_line_MHz": 3.19}, "N3": {"Vzz_1e21_V_per_m2": 1.97, "asymmetry": 0.58, "Vzz_axis": "at 32° to its shortest bond (to O)", "isotope": "14N", "quadrupole_coupling_size_MHz": 0.973, "highest_NQR_line_MHz": 0.871}, "N4": {"Vzz_1e21_V_per_m2": -8.32, "asymmetry": 0.24, "Vzz_axis": "at 60° to its shortest bond (to C)", "isotope": "14N", "quadrupole_coupling_size_MHz": 4.11, "highest_NQR_line_MHz": 3.34}, "S": {"Vzz_1e21_V_per_m2": 19.1, "asymmetry": 0.8, "isotope": "33S", "quadrupole_coupling_size_MHz": 32.1, "highest_NQR_line_MHz": 17.7}}}, "structure": {"cell": {"a": 5.059, "b": 10.549, "c": 11.454, "alpha": 108.1, "beta": 96.97, "gamma": 87.97}, "sites": [["C", "2i", 0.0157, 0.1831, 0.117], ["C", "2i", -0.008, 0.8741, 0.7845], ["C", "2i", 0.0304, 0.4631, 0.6569], ["C", "2i", 0.0646, 0.3853, 0.7359], ["C", "2i", 0.1588, 0.7827, 0.0785], ["C", "2i", 0.2076, 0.1679, 0.3184], ["C", "2i", 0.2121, 0.5628, 0.6686], ["C", "2i", 0.2806, 0.4087, 0.8275], ["C", "2i", 0.377, 0.3068, 0.2269], ["C", "2i", 0.4285, 0.5877, 0.7611], ["C", "2i", 0.461, 0.5096, 0.8405], ["C", "2i", 0.501, 0.2034, 0.5414], ["H", "2i", -0.0304, 0.799, 0.1172], ["H", "2i", 0.0757, 0.6939, 0.2748], ["H", "2i", 0.1404, 0.5532, 0.4129], ["H", "2i", 0.1878, 0.6751, 0.0409], ["H", "2i", 0.1875, 0.6246, 0.6083], ["H", "2i", 0.3094, 0.9098, 0.9889], ["H", "2i", 0.3201, 0.8266, 0.1504], ["H", "2i", 0.3097, 0.3476, 0.8886], ["H", "2i", 0.3165, 0.8253, 0.5017], ["H", "2i", 0.3682, 0.472, 0.0896], ["H", "2i", 0.4657, 0.3101, 0.5618], ["H", "2i", 0.511, 0.1747, 0.6255], ["O", "2i", 0.1864, 0.0109, 0.7], ["O", "2i", 0.3669, 0.9982, 0.8777], ["N", "2i", 0.16, 0.8464, 0.9838], ["N", "2i", 0.2051, 0.2724, 0.1252], ["N", "2i", 0.1903, 0.9643, 0.7872], ["N", "2i", 0.3895, 0.2575, 0.3222], ["S", "2i", 0.2209, 0.11, 0.4455]], "relaxed_in": "r²SCAN+rVV10", "starting_structure": "a measured one from the Crystallography Open Database"}, "ground_state": {"method": "r²SCAN+rVV10", "program": "dft", "energy_above_hull_meV_per_atom": 294, "magnetic_order": "none"}, "notes_on_the_results": {"notes": ["By Löwdin's projections, N1's p orbital along the axis of Vzz holds 1.56 electrons, and the two across it 1.24 each on average; N2's p orbital along the axis of Vzz holds 1.59 electrons, and the two across it 1.19 each on average; N4's p orbital along the axis of Vzz holds 1.59 electrons, and the two across it 1.19 each on average. These counts move charge from anions to cations, so they compare only between sites with like neighbours, and to about 0.03 electron. In our tests such counts followed large changes of a gradient, but not always those of about 10%.", "Where the asymmetry is near 1, Vzz's sign and axis say little.", "The remaining notes are on the crystal's structure and ground state.", "Its volume ends 9% smaller than in the measured structure from which it began. The calculation leaves out thermal and zero-point expansion."]}, "run_times": {"this_property": ["r²SCAN+rVV10 single point with electric field gradients (62 atoms, 72 k-points): 25 s on 16 vCPUs (AMD EPYC).", "r²SCAN+rVV10 single point (62 atoms, 72 k-points): 39 s on 16 vCPUs (AMD EPYC).", "Together these used 17 vCPU-minutes."]}}